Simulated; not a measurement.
{"formula": "La2Pd3PtAs4", "space_group": "P-4m2", "property": "band gap", "method": {"name": "HSE06, without phonons or spin–orbit coupling, but for the values that name the coupling", "program": "dft", "known_error": "In our tests HSE06 closed several narrow gaps, of up to 0.3 eV, and an optical one of 0.75 eV. A zero can also be false where the real crystal has a lower symmetry."}, "values": {"band_gap_eV": 0.0, "band_gap_with_spin_orbit_eV": 0.0}, "structure": {"cell": {"a": 4.487, "c": 9.795}, "sites": [["La", "2g", 0, 0.5, 0.25], ["Pd", "1a", 0, 0, 0], ["Pd", "2g", 0, 0.5, 0.6168], ["Pt", "1b", 0.5, 0.5, 0], ["As", "1c", 0.5, 0.5, 0.5], ["As", "1d", 0, 0, 0.5], ["As", "2g", 0, 0.5, 0.8702]], "relaxed_in": "r²SCAN", "starting_structure": "a calculated one from the Alexandria database"}, "ground_state": {"method": "r²SCAN", "program": "dft", "energy_above_hull_meV_per_atom": 51, "band_gap_eV": 0.0, "band_gap_with_spin_orbit_eV": 0.0, "magnetic_order": "none"}, "notes_on_the_results": {"notes": ["When HSE06 is made self-consistent with spin–orbit coupling, there is still no gap."]}, "run_times": {"this_property": ["HSE06 single point with band energies (10 atoms, 72 k-points, bands at 7 k-points): 41 s on 16 vCPUs (AMD EPYC).", "r²SCAN+SOC single point with band energies (10 atoms, 128 k-points, with a search for the band edges over many further k-points): 22 s on 16 vCPUs (AMD EPYC).", "HSE06+SOC single point with band energies (10 atoms, 72 k-points, bands at 4 k-points): 3.3 min on 32 vCPUs (AMD EPYC).", "Together these used 2.0 vCPU-hours."]}}